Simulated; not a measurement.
{"formula": "Ni3O4", "space_group": "Fd-3m", "property": "surface energy and work function", "of": {"face": "(1 0 0)", "terminations": ["Ni, with Ni2O4 at 1.01 Å beneath it as cut", "Ni2O4, with Ni at 1.01 Å beneath it as cut"]}, "method": {"name": "r²SCAN on a slab", "program": "dft", "known_error": "In our r²SCAN tests on four faces of Fe and Ni, work functions were 0.25 to 1.0 eV too low, and Fe's mean surface energy matched measurement; other magnets' are untested."}, "notes": ["The slab was started in the crystal's magnetic order, and no other was tried at the face.", "The surface stress is rough: in our test on one face of a metal, it went from 0.8 to 1.9 N/m with the mesh and the thickness.", "The moments are sizes, for each element's outermost atoms, however deep those lie. Each is within a sphere whose radius is about 0.4 of its atom's shortest bond, so a change in that bond at the face changes the value by that alone.", "The cut breaks 18.2 Ni–O (1.87 to 1.96 Å) bonds per nm², for the two new faces together.", "The slab's two sides differ, so its energy and stress are their means, and any pair of numbers is in the order of the terminations.", "The slab's atoms weren't shaken in DFT, so any distortion that orders the orbitals at the face may have been missed. In our tests with a U on six faces whose ions have a choice of orbitals, shaking lowered two surface energies, by 12 and 23%.", "The slab is bare and stoichiometric. A learned potential (PET-OMat) chose its cut and starting positions, from which r²SCAN relaxed it, with its middle held. A reconstruction may have been missed, and no other thickness was tried.", "The remaining notes are on the crystal's structure and ground state.", "Without a U, r²SCAN can turn an insulating oxide or halide with moments into a metal.", "r²SCAN can give a metal moments that are too large, or that the real one lacks, and can choose the wrong order."], "caution": "Some of these results are doubtful; see the notes after them.", "values": {"mean_surface_energy_J_per_m2": 1.19, "work_function_eV": [4.81, 5.86], "mean_tensile_surface_stress_averaged_over_directions_N_per_m": 1.3, "outer_atoms_move_out_from_slab_middle_A": [{"Ni": -0.81}, {"O": -0.12, "Ni": -0.14}], "moment_within_spheres_of_topmost_atoms_μB": [{"Ni": 1.54}, {"Ni": 0.81}], "their_moment_within_spheres_in_the_crystal_μB": [{"Ni": 1.7}, {"Ni": 1.1}]}, "structure": {"origin_choice": 2, "cell": {"a": 8.111}, "sites": [["Ni", "8a", 0.125, 0.125, 0.125], ["Ni", "16d", 0.5, 0.5, 0.5], ["O", "32e", 0.2583, 0.2583, 0.2583]], "relaxed_in": "r²SCAN", "starting_structure": "a guess, made by putting other elements into another crystal's structure, and relaxing or resizing it with learned potentials", "slab": {"atoms": 42, "thickness_A": 12.2, "surface_cell": {"a": 5.74, "b": 5.74, "gamma": 90.0}}}, "ground_state": {"method": "r²SCAN", "program": "dft", "energy_above_hull_meV_per_atom": 0, "magnetic_order": "ferrimagnetic"}, "notes_on_the_results": {"notes": ["Relaxing moves Ni atoms by up to 1.3 Å, so the values are of a face that has rearranged, and may no longer end as it was cut.", "In r²SCAN+U (U = 2.4 eV on Ni) the crystal is a metal. Here it's relaxed and cut without the U, which our slabs keep only for closed shells, or for magnets with a clear gap. The slab's d or f electrons may still have settled in other orbitals than the crystal's, which isn't checked directly.", "Another cut of this face gives 1.27 J/m².", "The remaining notes are on the crystal's structure and ground state.", "The crystal's relaxation began in space group I4_1/amd with 14 atoms in the primitive cell, and ended within 0.03 Å of the higher symmetry of space group Fd-3m."]}, "run_times": {"this_property": ["The learned potential PET-OMat, first guess at the structure, which DFT may not use (14 atoms): 12 s on 4 vCPUs (Intel Xeon).", "The learned potential PET-OMat, screening and relaxations of candidate slabs, 4 runs: from 1.7 min (at most 96 atoms, 1 face) to 4.8 min (at most 96 atoms, 6 faces) on 16 vCPUs, summing to 12 min.", "r²SCAN relaxation in a fixed cell, 6 runs (spin-polarised, cell with vacuum): from 64 s (42 atoms, 49 k-points, 5 steps) to 5.2 min (70 atoms, 28 k-points, 6 steps) on 16 vCPUs (AMD EPYC), summing to 19 min.", "r²SCAN single point, 11 runs (spin-polarised): from 39 s (14 atoms, 1,600 k-points) to 7.4 min (70 atoms, 60 k-points, cell with vacuum) on 16 vCPUs, summing to 30 min.", "Together these used 16 vCPU-hours.", "These runs were for 6 cuts of its faces together."]}}